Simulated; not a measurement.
{"formula": "Zr4NbAu3", "space_group": "P4/mmm", "property": "Mössbauer parameters", "of": {"nucleus": "197Au"}, "method": {"name": "r²SCAN", "program": "dft", "known_error": "Those of linear gold(I) were 11 to 38% too small, and those of square-planar gold(III) up to 1.9 mm/s off, most of all where the measured one is near zero. These runs use the DFT code's usual PAW data, as the ground state did."}, "notes": ["The hyperfine field rests on the calculated magnetic order, leaves out its orbital and dipolar parts, which can be as large, and isn't given as a value. It has hardly been tested at this nucleus, and may be several times off.", "Spin–orbit coupling is left out, which can move the gradients at and beside Au. In our tests it moved some heavy elements' by next to nothing, and Bi's in Bi₂Se₃ by over half.", "The gradients are those of the magnetic state, whose order, uneven filling of the orbitals or slight distortion can give a site a gradient or an asymmetry that the structure's symmetry forbids.", "The line was fitted to shifts from −1.47 to +2.45 mm/s, so one outside that range may be further off.", "The remaining notes are on the crystal's structure and ground state.", "r²SCAN can give a metal moments that are too large, or that the real one lacks, and can choose the wrong order."], "caution": "The crystal's structure or ground state is in some doubt; see the notes after the results.", "structure": {"cell": {"a": 3.364, "c": 14.156}, "sites": [["Zr", "2g", 0, 0, 0.1209], ["Zr", "2g", 0, 0, 0.3735], ["Nb", "1c", 0.5, 0.5, 0], ["Au", "1d", 0.5, 0.5, 0.5], ["Au", "2h", 0.5, 0.5, 0.2433]], "relaxed_in": "r²SCAN", "starting_structure": "a calculated one from the Alexandria database"}, "values": {"sites": {"Au1": {"isomer_shift_mm_per_s": null, "quadrupole_splitting_mm_per_s": -0.4, "Vzz_1e21_V_per_m2": -3.8, "asymmetry": 0, "Vzz_axis": "along c", "contact_hyperfine_field_T": null}, "Au2": {"isomer_shift_mm_per_s": null, "quadrupole_splitting_mm_per_s": -1.48, "Vzz_1e21_V_per_m2": -13.9, "asymmetry": 0, "Vzz_axis": "along c", "contact_hyperfine_field_T": null}}}, "ground_state": {"method": "r²SCAN", "program": "dft", "energy_above_hull_meV_per_atom": 77, "magnetic_order": "antiferromagnetic", "kind_of_order_is_decided_in_this_method": false}, "notes_on_the_results": {"notes": ["The parameters are for atoms at rest. Velocities are for the γ ray of 77.3 keV. The splitting has the sign of eQVzz, for the ground level's tabulated quadrupole moment Q of +547 mb (Stone, IAEA, INDC(NDS)-0833, 2021). A site's number counts its element's sites in the structure's order.", "At Au1 the isomer shift comes out as +5.39 mm/s.", "At Au1 the calculation gives a contact hyperfine field of zero.", "At Au2 the isomer shift comes out as +5.56 mm/s.", "At Au2 the calculation gives a contact hyperfine field of size 25.0 T.", "By Löwdin's projections in the DFT code, Au1's d orbitals hold 9.55 electrons, and dxy + dx²−y² − (dxz + dyz)/2 − dz² is +0.02, with z along the axis of Vzz; Au2's d orbitals hold 9.55 electrons, and dxy + dx²−y² − (dxz + dyz)/2 − dz² is +0.02, with z along the axis of Vzz. These counts move charge from anions to cations, so they compare only between sites with like neighbours, and to about 0.03 electron. A positive imbalance makes Vzz more positive, but uneven p orbitals, which aren't counted, often outweigh it.", "The isomer shift is against a source in Pt, from the density at the nucleus by a straight line that is fitted to the measured shifts of 12 sites. It misses those by nearly a fifth of their range, so the shift isn't given as a value.", "The remaining notes are on the crystal's structure and ground state.", "The magnetic order is undecided, since the lowest states are too close to rank with confidence."]}, "run_times": {"this_property": ["r²SCAN single point with electric field gradients (8 atoms, 2,312 k-points, spin-polarised): 56 s on 16 vCPUs (Intel Xeon).", "r²SCAN single point with electric field gradients on a coarser k-mesh as a check (8 atoms, 1,176 k-points, spin-polarised): 4.8 min on 4 vCPUs (Intel Xeon).", "r²SCAN single point (8 atoms, 576 k-points, spin-polarised): 2.8 min on 4 vCPUs (Intel Xeon).", "Together these used 46 vCPU-minutes."]}}